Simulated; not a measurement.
{"formula": "Sc3HfNi8", "space_group": "R3m", "property": "plasma frequency and Fermi velocity", "method": {"name": "r²SCAN", "program": "The DFT code and BoltzTraP2 26.3.1", "known_error": "In our tests on 28 metals, its plasma frequencies missed the measured ones by 13% in the median and were mostly too high, most of all in the magnets Fe and FeSn, at 1.7 and 2.6 times the measured."}, "notes": ["BoltzTraP2 interpolated the bands from 1030 irreducible k-points. The sums over the Fermi surface are at 300 K, without spin–orbit coupling. The plasma frequency is Drude's, unscreened. All electrons are taken to have one mean free path λ, which isn't calculated. Correlations that make electrons heavier are left out."], "values": {"plasma_frequency_eV": 2.82, "rms_fermi_velocity_1e5_m_per_s": 2.19, "resistivity_times_mean_free_path_1e-16_ohm_m2": 16.0, "lowest_plasma_frequency_eV": 2.51, "highest_plasma_frequency_eV": 2.96, "resistivity_times_mean_free_path_along_best_axis_1e-16_ohm_m2": 14.9, "resistivity_times_mean_free_path_along_worst_axis_1e-16_ohm_m2": 18.6}, "structure": {"cell": {"a": 4.844, "c": 23.727}, "sites": [["Sc", "3a", 0, 0, 0], ["Sc", "3a", 0, 0, 0.1247], ["Sc", "3a", 0, 0, 0.4964], ["Hf", "3a", 0, 0, 0.6218], ["Ni", "3a", 0, 0, 0.3108], ["Ni", "3a", 0, 0, 0.8106], ["Ni", "9b", 0.1656, 0.8344, 0.8948], ["Ni", "9b", 0.1675, 0.8325, 0.3933]], "relaxed_in": "r²SCAN", "starting_structure": "a calculated one from the Alexandria database"}, "ground_state": {"method": "r²SCAN", "program": "dft", "energy_above_hull_meV_per_atom": 11, "magnetic_order": "none"}, "notes_on_the_results": {"notes": ["The plasma frequency is 2.96 eV in the ab plane and 2.51 along c, with a root mean square of 2.82. On their own k-mesh, these sums have 0.85 states per eV and atom at the Fermi level.", "The resistivity times λ is 14.9 × 10⁻¹⁶ Ω m² in the ab plane and 18.6 along c, with a harmonic mean of 16.0."]}, "run_times": {"this_property": ["r²SCAN single point with band energies (12 atoms, 256 k-points, bands at 58 k-points): 36 s on 4 vCPUs (AMD EPYC).", "r²SCAN single point with band energies, 7 runs (12 atoms, 256 k-points): from 17 s (bands at 144 k-points) to 46 s (bands at 515 k-points) on 16 vCPUs (AMD EPYC), summing to 4.0 min.", "BoltzTraP2, band interpolation and Boltzmann transport, 4 runs (12 atoms, 10 bands): from 4 s (58 irreducible k-points) to 8 s (1,030 irreducible k-points) on 4 vCPUs (Intel Xeon), summing to 21 s.", "Together these used 69 vCPU-minutes."]}}